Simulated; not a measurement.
{"film": "amorphous InGaZnO₄", "defect": "one added H", "method": "Plane-wave PAW DFT in VASP 6.6.1, with the potentials In_d, Ga_d_GW, Zn, O and H, at 450 eV, in a periodic amorphous cell of about 72 metal atoms, made self-consistent at the one k-point (¼, ¼, ¼). Each run begins with a rough one in PBEsol, which in a charged cell gives a BRMIX warning, as it starts from neutral atoms. Every run is a single point at a structure that r²SCAN relaxed in our DFT code, in a cell that a learned potential had quenched. A defect's structure is a minimum from a search about one site. It needn't be the lowest there, nor its charge the stable one. The cell has one defect for about 100 O, and a uniform background cancels any charge. Its O are matched to the perfect film's by the least movement, which also names any vacant site, and a distance from the defect is from the nearest of that site and its H. r²SCAN and LAK are meta-GGAs, and HSE06 is a screened hybrid. A quadrupole coupling, as NMR sees it, is C_Q = eQV_zz/h, where V_zz is the largest principal value in size of the electric field gradient at the nucleus, with the atoms at rest and no spin. η is that tensor's asymmetry, from 0 to 1, and near 1 the sign of C_Q means little. Q is 2.85783 for ²H, −25.58 for ¹⁷O, 772 for ¹¹⁵In, 107 for ⁷¹Ga and 122 for ⁶⁷Zn, in mb (Pyykkö, Mol. Phys. 116, 1328, 2018), the last good to 8%. The cores are frozen, so their polarisation is left out. The atoms described are any H, any hydroxyl's O, the nearest metal to any H on metal and, where electrons are trapped, the nearby metal or pair of metals whose spheres gain most s electrons in r²SCAN. Beside an H, those must also match the metals that hold the electrons in our DFT code. If that leaves no O or no metal, the most changed one is added, which is that within 4 Å whose 1s level the defect moves most, up or down. In, Ga and Zn count as bonded to O within 2.65, 2.35 and 2.5 Å, and to H within 2.45, 2.2 and 2.25, and H to O within 1.3.", "film's_making": "The film is modelled by 8 cubic, periodic and stoichiometric cells of 168 atoms, with no surface and no hydrogen of their own. A learned potential cooled each from a melt, at 10 K/ps from 1,900 to 700 K, at no pressure. r²SCAN relaxed the cells to zero pressure, though a cube keeps a shear stress of about 1 GPa, and aged them: it put a vacancy (neutral, and +2) or a proton at each O, or a hydride beside each metal atom, relaxed, undid that and relaxed again, and kept any form that was over 0.04 eV lower with no O–O or metal–metal bond. A wider search can still find lower ones. A sputtered or ALD film isn't made so, and its structure may differ.", "known_errors": "Against PySCF's r²SCAN with all electrons in 11 small molecules, the gradients at In, Ga and Zn were on average 10 to 12% too small with the usual potentials, and 2 to 4% with semicore ones, which free the next s and p shells. With either they were about 4% too small at O, and 3% too large at H. In four cells of amorphous InGaZnO₄, semicore potentials raised In's by 10%, Ga's by 9% and Zn's by 4%. No value here is corrected for that. In five defects' cells with the usual potentials, a cutoff of 600 eV or four k-points moved an element's in r²SCAN by under 1% on average. No larger cell was tried, and no second code has repeated a film.", "lab_check": "Against seven measured couplings of Zn, Ga and O in crystalline oxides and hydroxides, r²SCAN's median miss was 20%, which misses our bar of 15%, LAK's 20% and HSE06's 18%. r²SCAN's were 20 to 26% too small at three Ga, 43% at the one Zn, and up to 17% too large at three O. With semicore potentials, which we tried afterwards, its median miss was 18%. We found none at In or H, or in a film.", "series": "Quadrupole couplings: added H atoms in amorphous InGaZnO₄", "cell": {"name": "cell 6, site 131", "atoms_with_no_defect": "In24 Ga24 Zn24 O96", "side_Å": 12.75, "film's_density_g/cm³": 5.84}, "charge": "−1", "hydrogen_is": "H on metal", "atoms_within_4_Å_of_the_defect_or_described_below,_by_their_numbers_in_this_cell,_xyz_in_Å": "H 168: 0.00 0.00 0.00; Zn 59: -0.99 1.14 -0.79; In 9: 1.39 -0.86 1.02; Zn 65: -1.29 0.79 1.83; O 130: -2.52 0.11 0.16; O 158: -0.46 -1.03 2.35; O 99: 1.97 -1.27 -1.21; O 131: 0.67 2.30 -1.19; O 139: 2.36 1.00 0.86; O 157: -1.10 -2.25 -1.42; O 120: -1.22 2.50 0.79; In 5: 2.56 1.14 -1.22; O 145: 0.69 -3.05 1.01; O 74: -1.94 1.42 -2.58; Ga 30: -0.86 -2.81 1.99; In 18: 0.73 -3.28 -1.18; In 11: -3.02 -1.82 -0.68; Zn 66: 0.39 3.57 0.45; O 164: 0.10 1.35 3.45; O 73: 2.01 -0.39 3.22; In 0: 2.10 1.85 2.78; Zn 51: 1.80 -1.19 -3.34; O 153: 3.26 -1.96 1.15; Ga 44: -1.14 -2.05 -3.23", "about_this_form": ["This form came from a search for H on metal, which usually isn't the lowest at this charge: in r²SCAN a hydroxyl beside a metal–metal bond is often lower."], "nuclei": [{"nucleus": "²H of atom 168", "is": "an H on metal", "neighbours_(and_how_many_O_each_metal_has)": "Zn at 1.71 Å (4 O), In at 1.93 Å (6 O); nearest O at 2.53 and 2.61 Å", "C_Q_MHz": {"r²SCAN": 0.071, "LAK": 0.073, "HSE06": 0.074}, "η": {"r²SCAN": 0.08, "LAK": 0.08, "HSE06": 0.08}}, {"nucleus": "¹⁷O of atom 139", "is": "the most changed O within 4 Å", "neighbours_(and_how_many_O_each_metal_has)": "In at 2.09 Å (5 O), In at 2.11 Å (6 O), In at 2.12 Å (6 O)", "from_the_defect_Å": 2.71, "in_the_perfect_film": "In at 2.05 Å (6 O), In at 2.12 Å (5 O), In at 2.13 Å (6 O)", "moved_from_there_Å": 0.5, "in_the_perfect_film_in_r²SCAN": {"C_Q_MHz": 4.42, "η": 0.4}, "C_Q_MHz": {"r²SCAN": 5.59, "LAK": 5.15, "HSE06": 5.89}, "η": {"r²SCAN": 0.68, "LAK": 0.73, "HSE06": 0.68}}, {"nucleus": "⁶⁷Zn of atom 59", "is": "the nearest metal to an H on metal", "neighbours": "O at 2.04, 2.07, 2.08 and 2.11 Å; H at 1.71 Å; nearest metal Zn at 2.66 Å", "from_the_defect_Å": 1.71, "in_the_perfect_film": "O at 1.94, 1.97, 2.00 and 2.07 Å; nearest metal Zn at 2.79 Å", "moved_from_there_Å": 0.32, "in_the_perfect_film_in_r²SCAN": {"C_Q_MHz": 39.7, "η": 0.35}, "C_Q_MHz": {"r²SCAN": 15.0, "LAK": 15.6, "HSE06": 15.3}, "η": {"r²SCAN": 0.26, "LAK": 0.24, "HSE06": 0.25}}], "other_atoms_within_4_Å": {"columns": "the atom (and its neighbours), its distance from the defect in Å, C_Q in MHz in the perfect film in r²SCAN, the same here in r²SCAN, LAK and HSE06, and η here in r²SCAN", "rows": ["In 9 (6 O and 1 H, was 6 O) 1.93 202 158 158 165 0.26", "Zn 65 (5 O) 2.37 13.1 -12.0 -12.3 -12.4 0.77", "O 130 (InGaZn2) 2.53 -3.34 2.98 2.73 3.18 0.54", "O 158 (InGa2Zn) 2.61 -2.27 -2.44 2.35 -2.50 0.99", "O 99 (In3GaZn) 2.63 1.03 -1.27 -1.22 -1.28 0.53", "O 131 (InGaZn2) 2.68 -2.88 -1.94 -1.85 -2.06 0.79", "O 157 (In2Ga) 2.88 3.96 4.33 3.98 4.61 0.20", "O 120 (Zn4) 2.90 2.79 2.78 2.65 2.82 0.49", "In 5 (5 O) 3.05 294 -332 -331 -353 0.74", "O 145 (In3Ga) 3.29 -2.02 -2.24 2.14 -2.34 0.98", "O 74 (GaZn3) 3.52 1.91 2.06 2.01 2.13 0.71", "Ga 30 (4 O) 3.55 -13.6 -13.2 -13.1 -13.8 0.46", "In 18 (6 O) 3.56 -167 -152 -151 -160 0.91", "In 11 (6 O) 3.59 -159 -143 -141 -151 0.80", "Zn 66 (5 O) 3.61 -18.5 -16.6 -17.1 -17.2 0.79", "O 164 (InGaZn2) 3.70 -1.06 -1.28 -1.25 -1.37 0.25", "O 73 (In3Ga) 3.81 2.49 2.29 2.15 2.34 0.48", "In 0 (6 O) 3.94 -182 -153 -151 -162 0.53", "Zn 51 (5 O) 3.97 28.9 21.3 21.7 21.6 0.52", "O 153 (In3Ga) 3.98 -2.51 -2.61 -2.52 -2.64 0.77", "Ga 44 (5 O) 3.99 -25.4 -26.7 -27.0 -28.0 0.17"]}, "run_times": ["r²SCAN ground state, with core levels and field gradients, in VASP, 2 runs (168 to 169 atoms): 497 to 1,010 s each on 16 vCPUs (Intel Xeon).", "LAK ground state, with core levels and field gradients, in VASP (169 atoms): 964 s on 16 vCPUs (Intel Xeon).", "HSE06 ground state, with core levels and field gradients, in VASP (169 atoms): 4,153 s on 16 vCPUs (AMD EPYC)."]}